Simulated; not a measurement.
{"material": "amorphous Al₄₉Si₃₂Hf₁₉ oxynitride with 20% N", "nominal_atomic_percent": {"Al": 18.88, "Hf": 7.32, "N": 12.29, "O": 49.18, "Si": 12.33}, "how_its_cells_were_made": "The learned potential PET-MAD-S 1.6 cooled 6 melts of about 97 atoms (starting temperature 3700 to 4300 K) at 81 to 95 K/ps, with its pressure corrected to DFT's, to 45% of their starting temperature, and then to 300 K in a few ps. VASP, in r²SCAN+rVV10 without spin, then relaxed each glass's atoms and volume at 0 K. Springs kept the hot anions from pairing. So fast a quench leaves more disorder than a real glass has, and the composition may really crystallise or unmix.", "cell": "Number 2 of 6. One cell's values scatter about the glass's.", "atoms_in_the_cell": {"Al": 18, "Hf": 7, "N": 12, "O": 47, "Si": 12}, "structure": {"method": "A learned potential's quench, last relaxed in r²SCAN+rVV10 by our DFT code.", "cubic_cell_side_angstrom": 10.435, "positions_angstrom": {"Al": [[10.06, 3.24, 10.09], [4.03, 0.41, 2.38], [3.86, 2.46, 8.35], [10.05, 0.16, 4.61], [6.96, 7.15, 7.54], [5.06, 8.36, 9.43], [2.68, 0.74, 5.01], [0.66, 5.27, 8.22], [2.5, 4.98, 10.27], [3.29, 8.06, 0.9], [5.41, 0.32, 5.22], [8.13, 2.13, 4.76], [9.44, 8.84, 2.33], [4.25, 2.62, 0.78], [4.32, 3.43, 5.31], [3.88, 8.19, 3.79], [4.53, 8.53, 6.49], [2.09, 8.07, 8.43]], "Hf": [[2.69, 5.22, 2.82], [1.23, 1.06, 1.67], [0.79, 3.59, 5.04], [0.79, 0.96, 7.65], [5.26, 5.77, 1.07], [4.03, 5.35, 7.8], [7.64, 0.01, 7.27]], "N": [[2.87, 0.92, 8.27], [4.47, 6.36, 3.05], [7.48, 1.83, 3.08], [5.16, 7.35, 7.86], [6.34, 4.04, 1.6], [0.41, 8.86, 8.36], [3.34, 4.11, 1.31], [3.21, 8.89, 9.65], [3.31, 0.99, 0.69], [8.2, 3.58, 10.08], [8.19, 8.41, 7.33], [1.03, 0.12, 10.24]], "O": [[5.03, 7.77, 0.65], [2.45, 6.52, 1.04], [9.54, 0.33, 6.45], [6.41, 9.48, 9.51], [4.23, 1.63, 5.29], [7.25, 1.68, 8.28], [5.56, 3.61, 4.11], [7.73, 9.68, 1.62], [0.18, 7.7, 5.99], [2.89, 3.86, 8.86], [8.83, 10.2, 9.59], [1.59, 1.87, 5.97], [10.4, 2.34, 8.61], [5.25, 2.68, 9.66], [3.82, 9.67, 4.99], [0.14, 10.19, 2.78], [2.57, 1.04, 3.27], [9.3, 5.19, 4.75], [4.55, 3.45, 7.09], [7.1, 0.89, 5.52], [5.18, 7.71, 5.03], [8.49, 9.79, 3.89], [7.13, 6.08, 0.37], [0.21, 2.57, 1.17], [9.9, 1.99, 4.48], [2.28, 7.5, 4.28], [4.98, 1.92, 2.23], [2.73, 3.87, 4.43], [8.91, 4.94, 2.02], [0.72, 5.01, 3.28], [3.48, 9.1, 2.31], [6.91, 5.82, 4.41], [9.81, 6.39, 8.1], [9.96, 8.44, 0.69], [4.48, 5.38, 5.69], [4.4, 5.55, 9.73], [0.69, 4.68, 9.89], [6.99, 1.26, 0.37], [0.91, 4.49, 6.69], [7.39, 5.64, 6.92], [5.64, 9.87, 6.78], [7.79, 3.47, 5.73], [9.6, 7.3, 3.12], [1.25, 9.9, 5.19], [5.74, 10.21, 3.42], [2.7, 8.28, 6.75], [2.2, 6.29, 8.43]], "Si": [[9.76, 7.84, 7.42], [7.31, 0.15, 3.04], [7.83, 5.03, 5.51], [2.71, 0.15, 9.77], [6.18, 2.88, 2.81], [5.32, 6.13, 4.51], [6.97, 2.44, 9.66], [1.57, 8.3, 5.48], [10.28, 9.41, 9.9], [7.46, 10.21, 0.05], [9.67, 5.72, 3.21], [7.76, 4.67, 0.89]]}}, "density": {"method": "The volume that VASP's r²SCAN+rVV10 gave after the learned potential's quench.", "known_error": "It was 4% from the measured density (root mean square) in 45 oxide glasses and dense films.", "g_per_cm3": 4.37}, "thermal_conductivity": {"method": "Calculated by the harmonic theory of Allen and Feldman, in r²SCAN+rVV10 without spin, by our plane-wave PAW DFT code. That relaxed the cell's atoms again at its volume, to 0.003 eV/Å, and found its force constants by perturbation theory, at 500 eV and Γ. They were interpolated to 4×4×4 wavevectors, with the long-ranged forces of the Born charges. A mode's diffusivity sums its couplings to the others by the heat flux, and we gave that sum's delta function a Gaussian's standard deviation of 1.5 meV, which is four spacings of the lower half of the modes. The modes have Bose–Einstein statistics, and the structure is frozen at every temperature. Anharmonicity, the long free paths of sound waves, any electrons' heat and a film's interfaces are left out.", "known_error": "It usually reads low, and it failed its check on films. For about 55 bulk oxide glasses at room temperature, it gave a median 0.8 of the measured value, and 0.65 to 1.1 for eight in ten. About a quarter of those were measured as diffusivities, which we multiplied by our own heat capacities. For 19 oxide and nitride films the median was 0.8 too, but that range was 0.5 to 1.6, and it predicted the changes between one laboratory's films no better than assuming none. In–Zn and In–Ga–Zn oxides read 0.45 to 0.75, and no oxide of Hf or Zr could be checked. Other temperatures are nearly unchecked, and the cold values can be much lower still, as Si₃N₄'s was at 100 K.", "at_300_k_w_per_m_k": 0.951, "along_x_y_and_z_at_300_k_w_per_m_k": [0.968, 0.958, 0.927], "by_temperature_w_per_m_k": {"100 K": 0.387, "150 K": 0.589, "200 K": 0.746, "250 K": 0.863, "300 K": 0.951, "400 K": 1.07, "500 K": 1.14, "600 K": 1.18}}, "dielectric_response": {"method": "Perturbation theory in r²SCAN+rVV10 by our DFT code, on a shifted 2×2×2 mesh, with the ions' part from the harmonic modes at Γ. One soft mode can dominate that part in a cell.", "known_error": "These weren't themselves checked against measurements. In 356 oxide cells both constants were a median 2% above those of a method in VASP, whose static constant erred by about 25% against measured oxides. That one was 1.6 to 1.8 times too high for five of nine films with much La or Zr, and only 0.4 to 0.6 of the four highest measured constants, those of Nb₂O₅, SrTa₂O₆, LaLuO₃ and a bismuth borate.", "electronic_dielectric_constant": 3.26, "static_dielectric_constant": 8.89, "mean_born_charges_e": {"Al": 2.83, "Hf": 4.32, "N": -2.31, "O": -1.97, "Si": 3.26}}, "run_times": ["r²SCAN+rVV10 relaxation, perturbation theory with a field and Allen–Feldman sums in our DFT code (96 atoms): 432 s on 16 vCPUs (AMD EPYC)."]}